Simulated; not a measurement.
{"title": "the first reaction of F₂ near the Ge–Ge dimer bond of (*Ge)₂(*GeI)GeI, on Ge(100)-(2×1), with one I on each dimer atom", "sort": "an etchant's first reaction at a bond", "process": "chemical etching, by neutral molecules or atoms in a vacuum, with no ions, light or solvent", "equation": "the surface + F₂(g) → F (on a further I74) + F (on a further I79), with none of the surface's bonds parted, and I74–I77 formed", "notation": "A star marks an atom that is bound to the rest of the solid, a dot a dangling bond, and (g) one molecule or atom in the gas.", "surface": "Ge(100)-(2×1), with one I on each dimer atom. It was made from the H-ended face, with I in place of each H.", "molecules": ["F₂, fluorine"], "method": {"slab": "The slab was cut from the bulk crystal, with 7 atomic layers and an H-capped back. The lowest 2 layers and their H are held. For this record DFT relaxed all but the 32 held atoms of the slab's 80 (Ge₅₆H₁₆I₈), in a periodic cell of 11.31 by 11.31 Å at 90° (1.28 nm²) that is 27.5 Å high. The cell's sides and the held atoms' places were set beforehand, with our DFT code, another plane-wave PAW code.", "dft": "Plane-wave PAW DFT in VASP 6.6.1, with a cutoff of 500 eV, a 2×2 mesh of k-points shifted from Γ by 0.5 and 0.5 of a step, Gaussian smearing of 0.01 eV and a dipole correction. Each gas is one molecule in a box, at the same cutoff. The PAW datasets are VASP's F_GW_new, Ge_GW, Ge_d, H_GW and I, whose projectors are applied in real space on slabs. Of an element's two, the one with the d shell as valence is for its atoms in the bonds that the search named, those that leave, those bound to N, O or F before the step, and a gas's. Structures were converged on r²SCAN+rVV10's own forces, to 0.045 eV/Å unless a doubt says otherwise, by our optimiser, in which a learned potential only chooses the next point. A few later relaxations took BFGS steps instead. Each energy is then a single point from a fresh start, with its total moment held at a whole number. Where a closed shell on a slab had orbitals that polarise easily, or a narrow gap, a start with opposed moments was tried too, and a triplet if that won, if the gap was narrow or, in r²SCAN+rVV10, if one atom had filled and empty levels close together. A molecule with a small gap was tried at other total moments. Other methods began from r²SCAN+rVV10's moments, and on a slab kept an open shell's total. The lowest state is given, and that search can miss a lower one. The values in HSE06-D3(BJ), rev-vdW-DF2 and RPBE are such single points on r²SCAN+rVV10's structures, and not those methods' own minima or saddles. RPBE has no dispersion term, so can put a state that dispersion binds, as it does a large adsorbed molecule, far too high. Short launches in RPBE start each run, seed its spins, and print the charges of r²SCAN+rVV10's orbitals, which they then hold still. Their energies and forces, of which VASP can warn, aren't used. HSE06's exact exchange is on VASP's coarser grid (PRECFOCK = Fast), which by an estimate puts about 1% of such cases off by 0.02 to 0.05 eV, or over 10% of a small value.", "search": "Paths were searched with the potential PET-MAD (PET-MAD-S 1.6, learned from r²SCAN without spin), with D3(BJ) added. From 3 choices of reacting atoms it relaxed 80 poses with the bonds half made, tried to climb from 16 of them to saddles, and drove the bonds from 10 other starts, and found 10 paths, repeats included. The choices were of these sorts: end on; side on. One of the lowest paths was then tried in DFT. A lower path, or another reaction altogether, may exist. Any barrier between the gas and the path's start wasn't searched for in DFT. Beside those counts, a second search from 33 new starts, with another learned potential, offered DFT no further path. Paths that begin after some other reaction were refused.", "zero_point_terms": "They are harmonic, from the vibrations of 7 atoms at and around the reacting bonds, with all the others held. DFT's are from central differences of 0.03 Å, which soften the turning of an X–H, so that a free H₂'s or HF's reads up to about 200i cm⁻¹. "}, "known_errors": ["Where 17 saddles from the same search were set against experiments, mostly for small molecules on silicon and metals, r²SCAN+rVV10's energy from the gas was off by 0.38 eV on average (70% of their mean size), and too low in 16. Against seven measured activation energies of eliminations from silanes, halodisilanes and germanes in the gas, r²SCAN+rVV10 with zero-point terms was off by 0.18 eV on average (8%), and missed our mark on the changes between like reactions (0.28 eV off, or about 100% of their mean size). On those molecules ωB97M-V (7%) and CCSD(T) (5%) met our marks. The highest step of one atom's removal didn't predict the measured activation energies of eight whole etches of Si and SiO₂, and missed our mark. Three of those, all by halogens or their atoms, had a stage for which no path to a stable product was found, and the other five were off by 0.8 eV on average (about 80%). These checks, and any counts of repeated searches, are from calculations in our DFT code, another code. The quickest 26 of 28 steps that were searched afresh in both codes had the same sort of outcome, though in one a search found only a part of the path. Their r²SCAN+rVV10 barriers and other energies differed by a mean 0.018 eV (under 2%), and by at most 0.05 eV but for two reaction energies (0.13 and 0.28 eV), whose searches probably found different products. The other 2 weren't compared.", "In a random 44 steps with a whole barrier, a harder search from another seed moved that by a mean 0.04 eV (3%), and lowered no highest saddle by over 0.05 eV, but in two it found only a barrier 0.3 or 0.5 eV (5 or 48%) higher. Of eight with a partial or stray path, it lowered one by 1.05 eV (75% of those barriers' mean). Of 11 with no barrier, it gave a saddle in one. ", "Energies are electronic ones, extrapolated to no smearing, with no zero-point, thermal or entropy terms and no spin–orbit coupling. They hold for this slab and coverage, and the slab's size wasn't varied for this case.", "Only this bond was searched, so the etchant may react more easily at another. "], "reacting_bonds": {"mechanism_searched": "A search for the cleavage of just this bond found no path from the whole etchant and surface. So this one asked only for one F–F bond's parting beside it, and the equation tells what followed.", "how_the_search_began": "end on", "bonds_to_break": ["F81–F82"], "pairs_that_the_search_drew_together": ["Ge52–F81"]}, "outcome": "No barrier was found along this path. DFT followed it downhill to the reacted state. It starts 0.08 eV below the reactants apart, with the gas's nearest atom 3.7 Å from one of the surface's.", "values": [{"quantity": "barrier from the path's start to its end", "definition": "No saddle was found, in r²SCAN+rVV10. The other methods didn't test that.", "eV": {"r²SCAN+rVV10": 0.0}}, {"quantity": "reaction energy", "definition": "The energy of the path's end less that of the reactants apart. It's negative where the step releases energy. The product is the minimum in which this path ends, and may not be the lowest.", "eV": {"r²SCAN+rVV10": -1.86, "HSE06-D3(BJ)": -1.58, "rev-vdW-DF2": -2.21, "RPBE": -1.76}, "agreement": "The slab's 3 methods with dispersion agree on the sign, and span 0.63 eV, or 34% of r²SCAN+rVV10's value. RPBE, without dispersion, has the same sign as r²SCAN+rVV10.", "zero_point_term_to_add_eV": {"r²SCAN+rVV10": 0.01}}], "states": {"about": "All of these are r²SCAN+rVV10's, unless a key names another method. An atom's number is its place in the cell, and a bonded neighbour is any atom within about 1.3 times the sum of the covalent radii, which at a saddle can be a mere contact. Energies count from the surface before the step, with any arriving gas far away. A slab's gap and edges are those of the whole thin slab at its k-points, surface states and underside included, so they aren't the material's own. Those points omit Γ, so they can overstate even the slab's gap, and serve only to compare states. Where a molecule has no bound empty level, its LUMO is a state of its box. The dipole is the whole cell's, and is positive where its positive end is on top. Bader's charges are left out where their basins were doubtful, and on a slab with covalent bonds between like atoms, where their signs can mislead. Hirshfeld's are on another scale, and are usually several times smaller. ", "in_order": [{"state": "the surface before the step", "is": "a minimum", "bonded_neighbours_Å": {"Ge52": "Ge45 2.47, Ge44 2.47, Ge49 2.52, I76 2.53"}, "hirshfeld_charges_e": {"Ge52": 0.06}, "gap_eV": {"r²SCAN+rVV10": 1.13, "HSE06-D3(BJ)": 1.51}, "band_edges_from_the_vacuum_eV": {"r²SCAN+rVV10": {"highest_filled": -5.55, "lowest_empty": -4.42}, "HSE06-D3(BJ)": {"highest_filled": -5.81, "lowest_empty": -4.3}}, "dipole_e_Å": -0.6}, {"state": "the arriving gas", "is": "a molecule of F₂", "lengths_Å": {"F81–F82": 1.4}, "bonded_neighbours_Å": {"F81": "F82 1.40", "F82": "F81 1.40"}, "hirshfeld_charges_e": {"F81": 0.0, "F82": 0.0}, "homo_lumo_gap_eV": {"r²SCAN+rVV10": 4.66, "HSE06-D3(BJ)": 7.13}}, {"state": "the path's start", "is": "no minimum, but the point from which DFT's free relaxation began, as the potential's search placed it", "energy_eV": -0.08, "lengths_Å": {"F81–F82": 1.4, "Ge52–F81": 6.7}}, {"state": "the path's end", "is": "a minimum", "energy_eV": -1.86, "lengths_Å": {"F81–F82": 4.33, "Ge52–F81": 5.62}, "bonded_neighbours_Å": {"Ge52": "Ge45 2.43, Ge44 2.45, Ge49 2.52, I76 2.51", "F81": "I74 1.98", "F82": "I79 2.10"}, "hirshfeld_charges_e": {"Ge52": 0.05, "F81": -0.23, "F82": -0.37}, "gap_eV": {"r²SCAN+rVV10": 1.1, "HSE06-D3(BJ)": 1.52}, "dipole_e_Å": -0.99, "other_bonds_since_the_reactants": "I74–I77, I74–F81 and I79–F82 formed"}]}, "structures": {"about": "Positions in Å of the reacting groups and the atoms that hold them, with the vacuum along +z. The minima and saddles are r²SCAN+rVV10's. The slab is periodic in its plane, so two bonded atoms may be printed a cell apart.", "the path's start": "Ge44 7.03 1.51 14.04; Ge45 9.80 4.28 14.04; Ge49 6.12 5.19 15.22; Ge52 7.90 3.41 15.37; I74 8.80 8.18 17.87; I76 8.13 3.16 17.87; I79 10.87 0.44 17.39; F81 7.75 10.66 20.70; F82 8.24 0.39 21.50", "the path's end": "Ge44 6.99 1.47 14.04; Ge45 9.84 4.26 13.99; Ge49 6.19 5.09 15.32; Ge52 8.00 3.33 15.27; I74 8.43 7.68 17.65; I76 8.89 2.82 17.56; I79 10.79 -0.66 17.98; F81 6.69 8.48 17.11; F82 9.76 -1.22 19.72"}, "run_times": ["r²SCAN+rVV10 relaxation in VASP, with the learned potential PET-MAD choosing the steps (80 atoms): 2,426 s on 16 vCPUs (AMD EPYC).", "r²SCAN+rVV10 single point in VASP, after a rough start in RPBE, 9 runs (80 to 82 atoms): 286 to 4,100 s each on 32 vCPUs (AMD EPYC, Intel Xeon).", "search for the step's paths with the learned potential PET-MAD and D3(BJ), 2 runs (82 atoms): 544 to 6,898 s each on 16 vCPUs (AMD EPYC).", "starts for a second search with the learned potential PET-MAD and D3(BJ), 2 runs (82 atoms): 127 to 416 s each on 8 vCPUs (AMD EPYC, Intel Xeon).", "searches for saddles and their ends with a learned potential, and not DFT, 2 runs (82 atoms): 22 to 267 s each on one shared H100.", "search for the lowest product with the learned potential PET-MAD and D3(BJ) (82 atoms): 150 s on 16 vCPUs (Intel Xeon).", "r²SCAN+rVV10 relaxation in VASP, with the learned potential PET-MAD choosing the steps, 5 runs (80 to 82 atoms): 399 to 718 s each on 32 vCPUs (AMD EPYC, Intel Xeon).", "r²SCAN+rVV10 relaxation of a molecule in VASP, with the learned potential PET-MAD choosing the steps (2 atoms): 123 s on 8 vCPUs (AMD EPYC).", "r²SCAN+rVV10 single point of a molecule in VASP, after a rough start in RPBE (2 atoms): 95 s on 8 vCPUs (AMD EPYC).", "rev-vdW-DF2 single point of a molecule in VASP, after a rough start in RPBE (2 atoms): 82 s on 8 vCPUs (AMD EPYC).", "RPBE single point of a molecule in VASP, after a rough start in RPBE (2 atoms): 48 s on 8 vCPUs (AMD EPYC).", "HSE06-D3(BJ) single point of a molecule in VASP, after a rough start in RPBE (2 atoms): 30 s on 8 vCPUs (AMD EPYC).", "rev-vdW-DF2 single point in VASP, after a rough start in RPBE, 5 runs (80 to 82 atoms): 238 to 994 s each on 16 vCPUs (AMD EPYC, Intel Xeon).", "RPBE single point in VASP, after a rough start in RPBE, 5 runs (80 to 82 atoms): 232 to 728 s each on 16 vCPUs (AMD EPYC, Intel Xeon).", "HSE06-D3(BJ) single point in VASP, after a rough start in RPBE, 5 runs (80 to 82 atoms): 671 to 1,124 s each on 32 vCPUs (AMD EPYC, Intel Xeon).", "r²SCAN+rVV10 force constants by finite differences in VASP, 4 runs (80 to 82 atoms): 2,954 to 9,295 s each on 32 vCPUs (AMD EPYC, Intel Xeon).", "r²SCAN+rVV10 force constants by finite differences in VASP (2 atoms): 323 s on 8 vCPUs (AMD EPYC).", "r²SCAN+rVV10 search for saddles and their ends in VASP, with the learned potential PET-MAD choosing the steps (82 atoms): 8,443 s on 32 vCPUs (AMD EPYC).", "search for open lines to the bond with the learned potential PET-MAD and D3(BJ) (82 atoms): 309 s on 16 vCPUs (Intel Xeon).", "r²SCAN+rVV10 search for a direct attack in VASP, with the learned potential PET-MAD choosing the steps (82 atoms): 1,622 s on 32 vCPUs (Intel Xeon).", "search for an intact product with the learned potential PET-MAD and D3(BJ) (82 atoms): 182 s on 16 vCPUs (Intel Xeon).", "r²SCAN+rVV10 relaxation in VASP, by BFGS steps (82 atoms): 1,471 s on 32 vCPUs (AMD EPYC)."]}